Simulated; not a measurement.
{"formula": "V2Ir9Pt", "space_group": "P4/mmm", "property": "Bader charges", "method": {"name": "r²SCAN, with Bader's analysis of the density", "program": "our DFT code", "known_error": "In our tests on over 100 crystals, our DFT code's and VASP's mean charges of an element differed by 0.01 e in the median, and by about 0.3 e at most, in perchlorates, where our DFT code's match a calculation with all the electrons."}, "notes": ["Sites are numbered by element in the order of the structure's list, and are given only where an element's atoms differ by 0.05 e or more.", "A Bader charge is not an oxidation state: in a salt it's usually smaller, and in an alloy it also counts how the atoms share the space.", "Our own script averages the atoms' charges, and gives any maximum of the density on a bond between two like atoms of a non-metal or metalloid to those atoms.", "Electrons between the atoms, as in an electride, count as an atom's unless the density has a maximum there.", "The values leave out spin–orbit coupling."], "structure": {"cell": {"a": 3.827, "c": 11.502}, "sites": [["V", "2g", 0, 0, 0.3311], ["Ir", "1c", 0.5, 0.5, 0], ["Ir", "2e", 0, 0.5, 0.5], ["Ir", "2h", 0.5, 0.5, 0.336], ["Ir", "4i", 0, 0.5, 0.1741], ["Pt", "1a", 0, 0, 0]], "relaxed_in": "r²SCAN", "starting_structure": "a calculated one from the Alexandria database"}, "values": {"mean_charges_e": {"V": 1.41, "Ir": -0.29, "Pt": -0.17}, "charges_of_unlike_sites_e": {"Ir1": -0.04, "Ir2": -0.45, "Ir3": -0.4, "Ir4": -0.23}, "mean_basin_volumes_Å3": {"V": 8.4, "Ir": 15.2, "Pt": 14.8}}, "ground_state": {"method": "r²SCAN", "program": "our DFT code", "energy_above_hull_meV_per_atom": 34, "magnetic_order": "none"}, "run_times": {"this_property": ["Our DFT code, r²SCAN single point with Bader charges (12 atoms, 486 k-points): 32 s on 4 vCPUs (Intel Xeon)."]}}